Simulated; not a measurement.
{"subject": "Segregation of Si in place of Ta to the (10-12) twin boundary of TaN (WC type)", "series": ["Guests in place of Ta at the (10-12) twin boundary of TaN (WC type), in which the guest changes", "Si in place of Ta at the grain boundaries of TaN (WC type), in which the boundary changes"], "method": "Plane-wave PAW r²SCAN, at a cutoff of 510 eV, with no spin–orbit coupling, zero-point energy or entropy. The periodic cell has 176 sites and one guest for every 0.69 nm² of the boundary, 8.3 Å from its images. Its size is fixed, and its second boundary, whose atoms are held, is 14.3 Å away. The learned potential PET-MAD proposed forms at the boundary from 42 starts. r²SCAN relaxed 5 of those forms, mostly the likeliest to be lowest. The perfect crystal, in a cell of 128 sites, was searched likewise. Throughout, the perfect crystal included, the guest replaces one Ta atom. It may prefer another sort of site, which isn't compared here. A guest beside a vacancy wasn't tried, and a large one may lie lower there. Relaxations ran to 0.015 eV/Å, looser than the program's default, on 5 k-points with a Gaussian smearing of 0.25 eV. Each energy is a single point on 29 k-points, at a smearing of 0.15 eV, with a search for lower electronic states, extrapolated to no smearing. In those the program solves a few k-points and interpolates to the rest, which isn't its default, and the search's trials take a coarser mesh. The other cells' meshes are about as dense. The other methods are such single points on r²SCAN's lowest structures, scaled to their own volume of TaN: PBEsol (480 eV, lengths × 0.9954) and RPBE (480 eV, lengths × 1.0098). Neighbours are an element's atoms up to 1.25 times as far as its nearest. A segregation energy is a form's energy less that of the guest's lowest form in the perfect crystal, so a negative one means that the boundary binds it. Whether the guest would dissolve or precipitate isn't tested.", "known_errors": "In our tests on 6 cases in conducting compounds, twice the area moved the lowest segregation energy by 0.03 eV on average (3% of the mean size, and at most 0.05 eV), and the change in the work of separation by 0.02 eV on average (2% of the mean size, and at most 0.03 eV). Harder searches on other potentials found a form over 0.05 eV lower, in the bulk or at the boundary, in 1 of 20 random cases, and on the faces in 1 of 20. The wider cells were of NiAl, RuAl and TiN, the searches were in those, ZrN and TaN, and neither had a silicide or an antisite.", "lab_check": "Too few measurements could be compared to pass or fail our segregation energies in conducting compounds. Against the only one, a loosely measured free energy in NiAl, r²SCAN bound the guest too strongly, by 438% of the measured size.", "clean_boundary": {"method": "r²SCAN", "crystal": "WC type", "disorientation_deg": 82.25, "energy_J_m2": 1.331, "excess_volume_A": 0.49, "work_of_separation_J_m2": 5.27, "roomiest_hole_radius_A": 2.19, "roomiest_hole_radius_in_the_bulk_A": 1.84, "repeat_in_coincidence_cells": 1, "found_by": "A search of 13,492 trials on interatomic potentials, ranked by the learned PET-MAD, varied the grains' slide, the boundary's number of atoms and its repeat, at the crystal's composition. r²SCAN relaxed the lowest candidates, and this is the lowest of those that ended soundly, or the simplest that ties with it."}, "in_the_perfect_crystal": [{"form": "in place of Ta", "r²SCAN": {"site_without_the_guest": {"neighbours": "6 N at a mean 2.23 Å and 8 Ta at a mean 2.92 Å", "Voronoi_volume_A3": 10.8}, "guest_off_that_site_A": 0.35, "guest_to_neighbours_A": {"N": [2.04, 2.04, 2.04], "Ta": [2.6, 2.91, 2.91, 2.91, 2.91, 2.91, 2.91, 3.19]}, "guest_Voronoi_volume_A3": 11.2, "largest_move_of_the_host_A": 0.12, "guest_Bader_charge_e": 1.27}}], "at_the_boundary": [{"form": "in place of Ta, 0.4 Å from the plane (the roomiest site)", "such_places_per_nm2": 5.82, "r²SCAN": {"site_without_the_guest": {"neighbours": "5 N at a mean 2.22 Å and 9 Ta at a mean 3.06 Å", "Voronoi_volume_A3": 13.3}, "guest_off_that_site_A": 0.78, "guest_to_neighbours_A": {"N": [1.89, 1.89]}, "guest_Voronoi_volume_A3": 13.7, "largest_move_of_the_host_A": 0.31, "guest_Bader_charge_e": 0.74, "segregation_energy_eV": -1.99}}, {"form": "in place of Ta, 0.1 Å from the plane", "such_places_per_nm2": 5.82, "r²SCAN": {"site_without_the_guest": {"neighbours": "5 N at a mean 2.17 Å", "Voronoi_volume_A3": 12.5}, "guest_off_that_site_A": 0.82, "guest_to_neighbours_A": {"N": [1.91, 1.91, 1.98]}, "guest_Voronoi_volume_A3": 12.3, "largest_move_of_the_host_A": 0.38, "guest_Bader_charge_e": 1.45, "segregation_energy_eV": -1.47}}, {"form": "in place of Ta, 1.6 Å from the plane", "such_places_per_nm2": 5.82, "r²SCAN": {"site_without_the_guest": {"neighbours": "5 N at a mean 2.20 Å and 9 Ta at a mean 2.98 Å", "Voronoi_volume_A3": 12.2}, "guest_off_that_site_A": 0.77, "guest_to_neighbours_A": {"N": [1.94, 1.94], "Ta": [2.59, 2.59, 2.76, 2.76, 2.97, 2.97]}, "guest_Voronoi_volume_A3": 13.3, "largest_move_of_the_host_A": 0.23, "guest_Bader_charge_e": 0.62, "segregation_energy_eV": -0.37}}, {"form": "in place of Ta, 1.1 Å from the plane", "such_places_per_nm2": 5.82, "r²SCAN": {"site_without_the_guest": {"neighbours": "5 N at a mean 2.22 Å", "Voronoi_volume_A3": 12.7}, "guest_off_that_site_A": 0.74, "guest_to_neighbours_A": {"N": [1.9, 1.99]}, "guest_Voronoi_volume_A3": 14.4, "largest_move_of_the_host_A": 0.13, "guest_Bader_charge_e": 0.56, "segregation_energy_eV": -0.34}}, {"form": "in place of Ta, 2.8 Å from the plane (the tightest site)", "such_places_per_nm2": 5.82, "r²SCAN": {"site_without_the_guest": {"neighbours": "6 N at a mean 2.20 Å and 8 Ta at a mean 2.96 Å", "Voronoi_volume_A3": 10.6}, "guest_off_that_site_A": 0.64, "guest_to_neighbours_A": {"N": [1.76, 1.87, 1.87]}, "guest_Voronoi_volume_A3": 10.6, "largest_move_of_the_host_A": 0.17, "guest_Bader_charge_e": 2.05, "segregation_energy_eV": -0.06}}], "lowest_form": {"segregation_energy_eV": {"r²SCAN": -1.99, "PBEsol": -1.39, "RPBE": -1.7}, "agreement": "The methods agree on the sign. In r²SCAN, PBEsol and RPBE the boundary binds the guest. They span 0.60 eV, or 30% of the largest."}, "cohesion": {"method": "The cell is parted at the weakest cut that was found for the clean boundary (others may be as weak) by 13 Å of vacuum, with a dipole correction, and relaxed. The change in the work of separation is the guest's energy on the faces less that in its lowest form at the boundary (Rice and Wang's measure), so a positive one strengthens it and a negative one embrittles it. This is ideal brittle parting, with no plasticity, and it matters only as far as the guest gathers there. r²SCAN relaxed 2 of the potential's forms on the faces.", "lab_check": "Too few measurements could be compared to pass or fail our changes to cohesion in conducting compounds. r²SCAN had the right sign for 0 of 2 guests that mechanical tests find to strengthen NiAl's boundaries, or for 2 of 2 with the guest left where the cut finds it. No other compound was checked.", "doubts": ["Some of these results are doubtful; see the notes after them."], "with_the_guest_in_its_lowest_form_on_or_just_under_either_face": {"form": "in place of Ta, 0.5 Å beyond the outermost plane of a face that ends in Ta", "r²SCAN": {"site_without_the_guest": {"neighbours": "3 N at a mean 2.18 Å and 5 Ta at a mean 2.89 Å"}, "guest_off_that_site_A": 0.82, "guest_to_neighbours_A": {"N": [2.59, 3.06, 3.06], "Ta": [2.66, 2.66, 2.9, 2.91]}, "largest_move_of_the_host_A": 0.2, "guest_Bader_charge_e": -0.63, "change_in_work_function_eV": -0.02, "segregation_energy_eV": -4.17}, "change_in_work_of_separation_eV_per_guest": {"r²SCAN": -2.18, "PBEsol": -2.48, "RPBE": -2.18}, "at_this_coverage": {"r²SCAN": {"J_m2": -0.51, "percent_of_the_clean_work": -9.6}}, "agreement": "The methods agree on the sign. In r²SCAN, PBEsol and RPBE it lowers the work of separation of the boundary. They span 0.30 eV, or 12% of the largest."}, "with_the_guest_left_where_that_cut_finds_it": {"form": "in place of Ta, in the outermost plane of a face that ends in N", "r²SCAN": {"site_without_the_guest": {"neighbours": "5 N at a mean 2.11 Å"}, "guest_off_that_site_A": 1.24, "guest_to_neighbours_A": {"N": [1.64, 1.66]}, "largest_move_of_the_host_A": 1.26, "guest_Bader_charge_e": 1.88, "change_in_work_function_eV": -0.09, "segregation_energy_eV": -2.72}, "change_in_work_of_separation_eV_per_guest": {"r²SCAN": -0.73, "PBEsol": -0.7, "RPBE": -0.7}, "at_this_coverage": {"r²SCAN": {"J_m2": -0.17, "percent_of_the_clean_work": -3.2}}, "agreement": "The methods agree on the sign. In r²SCAN, PBEsol and RPBE it lowers the work of this parting, which isn't the easiest. They span 0.03 eV, or 4% of the largest."}, "notes_on_the_results": {"doubts": ["In r²SCAN, PBEsol and RPBE, on the faces, the cell without the guest is magnetic, and the guest can change its moments."]}}, "structure": {"about": "The lowest form at the boundary, relaxed in r²SCAN, in Å, from the guest outwards. The boundary is normal to z.", "cell": [[5.873, 5.847, 0.0], [-5.873, 5.847, 0.0], [0.0, 0.0, 28.58]], "atoms": "Si 0.00 0.00 0.00; N 1.30 1.26 0.54; N -1.30 1.26 0.54; Ta 1.48 0.03 2.29; Ta -1.48 0.03 2.29; Ta 0.00 -2.71 0.68; Ta 1.47 -1.66 -1.90; Ta -1.47 -1.66 -1.90; N 1.57 0.47 -2.43; N -1.57 0.47 -2.43; Ta 2.85 0.56 -0.59; Ta -2.86 0.56 -0.59; N 0.00 2.76 -1.35; Ta 0.00 3.07 0.59; N 1.46 -2.06 2.08; N -1.46 -2.06 2.08; N 0.00 -3.10 -1.31; N 0.00 1.42 3.26; Ta 0.00 1.87 -3.15; Ta -2.91 -2.36 0.59; Ta 2.91 -2.36 0.59; N 0.00 -1.73 -3.61; N 2.93 2.74 -1.30; N -2.93 2.74 -1.30; Ta 0.00 -2.23 3.60; N -1.46 3.77 2.01; N 1.46 3.77 2.01; N 2.93 1.40 3.25; N -2.93 1.40 3.25; N 4.37 1.47 0.59; N -4.38 1.47 0.59; Ta 1.48 -0.31 -4.44; Ta -1.48 -0.31 -4.44; Ta 2.95 1.91 -3.20; Ta -2.95 1.91 -3.20; N 1.47 -0.79 4.45; N -1.47 -0.79 4.45; Ta 1.45 4.16 -1.92; Ta -1.45 4.16 -1.92; Ta 4.40 0.05 2.21; Ta -4.40 0.05 2.21; N 2.94 -1.75 -3.61; N -2.94 -1.75 -3.61; N 4.41 0.48 -2.32; N -4.42 0.48 -2.32; Ta 0.00 -3.93 -3.19; Ta 0.00 3.62 3.56; Ta 2.95 -2.25 3.57; Ta -2.95 -2.25 3.57; Ta 1.47 1.38 4.83; Ta -1.47 1.38 4.83; Ta 0.00 -5.33 -0.60; N 1.47 1.87 -4.86; N -1.47 1.87 -4.86; N 0.00 4.10 -3.61; N 0.00 -4.42 3.23; N 0.00 -0.35 -6.12; Ta 0.00 -0.82 6.10; Ta 0.00 -2.53 -5.70; Ta 4.41 -0.31 -4.44; Ta -4.41 -0.31 -4.44; N 4.41 -0.79 4.42; N -4.41 -0.79 4.42; N 0.00 2.84 5.67; N 0.00 -3.01 5.68; N 1.46 -3.97 -4.86; N -1.46 -3.97 -4.86; Ta 0.00 3.31 -5.69; Ta 4.40 1.38 4.81; Ta -4.40 1.38 4.81; N 2.94 -0.35 -6.11; N -2.94 -0.35 -6.11; Ta 2.94 -0.83 6.09; Ta -2.94 -0.83 6.09; Ta 2.94 -2.53 -5.70; Ta -2.94 -2.53 -5.70; N 2.94 2.84 5.67; N -2.94 2.84 5.67; N 1.47 0.63 6.93; N -1.47 0.63 6.93; Ta 1.47 1.09 -6.95; Ta -1.47 1.09 -6.95; Ta 0.00 5.02 6.08; N 1.47 -2.57 -7.37; N -1.47 -2.57 -7.37; Ta 1.47 2.81 7.34; Ta -1.47 2.81 7.34; Ta 1.47 -3.04 7.34; Ta -1.47 -3.04 7.34; N 1.47 3.27 -7.36; N -1.47 3.27 -7.36; N 0.00 5.49 -6.11; N 4.41 0.63 6.92; N -4.41 0.63 6.92; Ta 0.00 -1.13 -8.20; Ta 4.41 1.10 -6.95; Ta -4.41 1.10 -6.95; N 0.00 -1.58 8.19; Ta 0.00 0.60 8.60; N 0.00 1.05 -8.62; Ta -2.94 -1.13 -8.20; Ta 2.94 -1.13 -8.20; N -2.94 -1.58 8.19; N 2.94 -1.58 8.19; Ta 2.94 0.60 8.59; Ta -2.94 0.60 8.59; N 2.94 1.05 -8.62; N -2.94 1.05 -8.62; N 0.00 4.27 8.18; Ta 0.00 4.72 -8.20; N 1.47 2.06 9.43; N -1.47 2.06 9.43; N 0.00 -4.80 -8.62; Ta -1.47 2.50 -9.48; Ta 1.47 2.50 -9.48; N -1.47 -1.18 -9.86; N 1.47 -1.18 -9.86; Ta 0.00 -5.25 8.59; Ta -1.47 -1.60 9.86; Ta 1.47 -1.60 9.86; Ta -1.47 -3.34 -9.48; Ta 1.47 -3.34 -9.48; N -1.47 -3.79 9.43; N 1.47 -3.79 9.43; N 0.00 -0.16 10.69; Ta 0.00 0.26 -10.72; Ta 1.47 4.25 9.86; Ta -1.47 4.25 9.86; N -4.41 -1.18 -9.85; N 4.41 -1.18 -9.85; N -2.94 -0.16 10.69; N 2.94 -0.16 10.69; Ta -2.94 0.26 -10.72; Ta 2.94 0.26 -10.72; Ta 0.00 2.04 11.09; N 0.00 2.45 -11.04; N 0.00 -3.39 -11.04; Ta 2.94 2.04 11.09; Ta -2.94 2.04 11.09; N 2.94 2.45 -11.04; N -2.94 2.45 -11.04; Ta 0.00 -3.81 11.09; Ta 0.00 -5.59 -10.72; N 0.00 5.69 10.69; N -1.47 -2.37 11.97; N 1.47 -2.37 11.97; Ta 1.47 -2.04 -12.07; Ta -1.47 -2.04 -12.07; N 1.47 0.06 -12.25; N -1.47 0.06 -12.25; Ta -1.47 -0.19 12.39; Ta 1.47 -0.19 12.39; N 1.47 3.48 11.97; N -1.47 3.48 11.97; Ta -1.47 3.81 -12.07; Ta 1.47 3.81 -12.07; N -4.40 0.06 -12.25; N 4.41 0.06 -12.25; N 0.00 1.25 12.97; Ta -4.40 -0.19 12.39; Ta 4.40 -0.19 12.39; N -2.94 1.25 12.97; N 2.94 1.25 12.97; Ta 0.00 0.66 -13.66; N 0.00 -4.60 12.97; Ta 0.00 -2.46 13.70; N -1.47 2.41 -13.66; N 1.47 2.41 -13.66; Ta 2.94 0.66 -13.66; Ta -2.94 0.66 -13.66; Ta 0.00 3.39 13.70; N 1.47 -3.44 -13.66; N -1.47 -3.44 -13.66; Ta -2.94 -2.46 13.70; Ta 2.94 -2.46 13.70; Ta 0.00 -5.19 -13.66"}, "run_times": ["relaxations with the learned potential PET-MAD, which propose the guest's sites, 3 runs (128 to 176 atoms): 59 to 310 s each on 16 vCPUs (AMD EPYC, Intel Xeon).", "r²SCAN relaxation, 4 runs (128 to 176 atoms): 194 to 588 s each on 8 vCPUs (AMD EPYC, Intel Xeon).", "r²SCAN single point, with a search for lower electronic states, in the DFT code (128 atoms): 44 s on one H200.", "r²SCAN single point, with a search for lower electronic states, in the DFT code, 7 runs (128 to 176 atoms): 816 to 2,064 s each on 16 vCPUs (AMD EPYC, AMD EPYC 9755, Intel Xeon).", "PBEsol stresses of the perfect crystal, for its lattice, in the DFT code (2 atoms): 7 s on 16 vCPUs (AMD EPYC).", "PBEsol single point, with a search for lower electronic states, in the DFT code, 2 runs (128 to 176 atoms): 318 to 807 s each on 16 vCPUs (AMD EPYC).", "PBEsol single point, with a search for lower electronic states, in the DFT code (128 atoms): 30 s on one H200.", "RPBE stresses of the perfect crystal, for its lattice, in the DFT code (2 atoms): 10 s on 16 vCPUs (AMD EPYC).", "RPBE single point, with a search for lower electronic states, in the DFT code, 2 runs (128 to 176 atoms): 279 to 2,691 s each on 16 vCPUs (AMD EPYC, Intel Xeon).", "RPBE single point, with a search for lower electronic states, in the DFT code (128 atoms): 25 s on one H200.", "r²SCAN relaxation, in which at least one calculation stopped for want of memory, 6 runs: 764 to 1,249 s each on 8 vCPUs (AMD EPYC, AMD EPYC 9755, Intel Xeon).", "r²SCAN relaxation, 6 runs (176 atoms): 347 to 639 s each on 16 vCPUs (AMD EPYC, Intel Xeon).", "PBEsol single point, with a search for lower electronic states, in the DFT code, 4 runs (176 atoms): 36 to 147 s each on one H100.", "RPBE single point, with a search for lower electronic states, in the DFT code, 4 runs (176 atoms): 37 to 150 s each on one H100.", "r²SCAN relaxation, 5 runs (176 atoms): 35 to 74 s each on one H100.", "r²SCAN relaxation, in which at least one calculation stopped for want of memory, 3 runs: 588 to 1,740 s each on 16 vCPUs (AMD EPYC, Intel Xeon).", "r²SCAN single point, with a search for lower electronic states, in the DFT code, 3 runs (176 atoms): 148 to 235 s each on one H100."]}